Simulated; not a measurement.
{"formula": "BaNi2Sn2O7", "space_group": "I4/mmm", "property": "refractive index and optical absorption", "method": {"name": "r²SCAN+U by independent particles, moved to HSE06's gap, without excitons, local fields, phonons or spin–orbit coupling", "program": "dft", "known_error": "We have no test on magnets, and in our tests on 54 other crystals with direct gaps over 1.2 eV, it missed the refractive index measured below the gap by 3% on average."}, "notes": ["In a magnet one shift for all transitions is crude, and those within an ion's own shell, which colour many such crystals, are missing.", "The onsets share the error of HSE06's gap. In our tests on 44 magnetic insulators of 3d metals, HSE06 missed the measured gap, mostly an edge of absorption, by 0.7 eV on average, and was usually too wide.", "The remaining notes are on the crystal's structure and ground state.", "In our tests on oxides of divalent Mn or Ni, the gap in r²SCAN with a U was mostly too narrow, by up to 1.8 eV.", "r²SCAN+U can choose the wrong magnetic order, or give one to a crystal that really has none."], "caution": "Some of these results are doubtful; see the notes after them.", "values": {"refractive_index_at_long_wavelengths": 2.02, "electronic_permittivity": 4.07, "refractive_index_at_589_nm": 2.06, "refractive_index_at_589_nm_by_polarisation": {"across c": 2.07, "along c": 2.06}, "birefringence_at_long_wavelengths": 0.003, "birefringence_at_589_nm": 0.007, "abbe_number": 28, "onset_of_direct_absorption_at_1_per_μm_eV": 3.67, "onset_above_band_gap_eV": 0.68, "onset_of_direct_absorption_at_10_per_μm_eV": 5.13, "direct_absorption_at_589_nm_per_μm": 0, "efficiency_of_an_ideal_solar_cell_0.5_μm_thick_by_direct_absorption_percent": 0.6}, "structure": {"cell": {"a": 4.152, "c": 16.966}, "sites": [["Ba", "2a", 0, 0, 0], ["Ni", "4d", 0, 0.5, 0.25], ["Sn", "4e", 0, 0, 0.3809], ["O", "2b", 0, 0, 0.5], ["O", "4e", 0, 0, 0.2607], ["O", "8g", 0, 0.5, 0.1235]], "relaxed_in": "r²SCAN+U (U = 2.4 eV on Ni)", "starting_structure": "a calculated one from the Alexandria database"}, "ground_state": {"method": "r²SCAN+U", "program": "dft", "energy_above_hull_meV_per_atom": 49, "magnetic_order": "antiferromagnetic"}, "notes_on_the_results": {"notes": ["Every transition is moved up by 0.98 eV, which makes the least direct gap 3.03 eV, as in HSE06. The band gap in HSE06 is 2.99 eV, and without phonons nothing is absorbed between the two.", "The transition across r²SCAN+U's least direct gap is forbidden or nearly so: its Kane energy 2|p|²/m is under 0.01 eV. The first transition at that point whose mean Kane energy is 1 eV or more lies 0.63 eV higher.", "Direct absorption that is under 1 per μm, but can still matter in a thick piece, begins at the least direct gap of 3.03 eV.", "The polarisations' onsets lie close together: their spread, from where one reaches 1 per μm to where all do, is 0.04 eV.", "Up to 10 eV, the mean ε₂, smoothed, has peaks of 3.0 at 5.5 eV, 3.4 at 7.0 eV and 4.0 at 8.4 eV.", "Sunlight (AM1.5G) offers 1.9 mA/cm² above the band gap of 2.99 eV, of which a film 500 nm thick on a mirror, with no reflection at its front, absorbs 0.3. With only the radiative loss of a perfect absorber with that gap, a film's efficiency would be 0.6%.", "The order of its spins splits polarisations that the given structure makes alike, so the spread of the onsets is unsure, and the birefringence may owe something to that order."]}, "run_times": {"this_property": ["HSE06 single point with band energies (24 atoms, 24 k-points, bands at 2 k-points, spin-polarised): 66 s on 16 vCPUs (AMD EPYC).", "r²SCAN+U single point with independent-particle optics, 2 runs (24 atoms, 160 k-points, spin-polarised): 60 s (1 k-point for the optics, 64 empty bands) and 33 min (96 empty bands) on 16 vCPUs (AMD EPYC).", "Together these used 9.4 vCPU-hours."]}}